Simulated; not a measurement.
{"formula": "Zr4Ni3Al16", "space_group": "P4/mmm", "property": "electric field gradients and quadrupole couplings", "method": {"name": "r²SCAN", "program": "our DFT code", "known_error": "In our tests on 74 crystals, 83 quadrupole couplings of various elements lay typically 10% from the measured ones, and within 25% four times in five, though small ones can be far off."}, "notes": ["The gradients are for atoms at rest. Vzz is the tensor's principal value of largest size. A coupling is the size of eQVzz/h, for the isotope's tabulated quadrupole moment Q (Stone, IAEA, INDC(NDS)-0833, 2021). A site's number counts its element's sites in the structure's order."], "caution": "Some of these results are doubtful; see the notes after them.", "values": {"sites": {"Zr": {"Vzz_1e21_V_per_m2": 3.07, "asymmetry": 0.27, "isotope": "91Zr", "quadrupole_coupling_size_MHz": 13.0, "highest_NQR_line_MHz": 3.86}, "Ni1": {"Vzz_1e21_V_per_m2": -0.06, "asymmetry": 0.0, "isotope": "61Ni", "quadrupole_coupling_size_MHz": 0.218, "highest_NQR_line_MHz": 0.109}, "Ni2": {"Vzz_1e21_V_per_m2": 1.3, "asymmetry": 0.29, "isotope": "61Ni", "quadrupole_coupling_size_MHz": 5.11, "highest_NQR_line_MHz": 2.59}, "Al1": {"Vzz_1e21_V_per_m2": -0.08, "asymmetry": 0.0, "Vzz_axis": "along c (towards a neighbouring Ni)", "isotope": "27Al", "quadrupole_coupling_size_MHz": 0.299, "highest_NQR_line_MHz": 0.09}, "Al2": {"Vzz_1e21_V_per_m2": 1.51, "asymmetry": 0.0, "Vzz_axis": "along c", "isotope": "27Al", "quadrupole_coupling_size_MHz": 5.37, "highest_NQR_line_MHz": 1.61}, "Al3": {"Vzz_1e21_V_per_m2": 0.42, "asymmetry": 0.96, "Vzz_axis": "along c", "isotope": "27Al", "quadrupole_coupling_size_MHz": 1.48, "highest_NQR_line_MHz": 0.393}, "Al4": {"Vzz_1e21_V_per_m2": 3.28, "asymmetry": 0.23, "Vzz_axis": "at right angles to c", "isotope": "27Al", "quadrupole_coupling_size_MHz": 11.6, "highest_NQR_line_MHz": 3.45}}}, "structure": {"cell": {"a": 5.869, "c": 10.814}, "sites": [["Zr", "4i", 0, 0.5, 0.1886], ["Ni", "1a", 0, 0, 0], ["Ni", "2e", 0, 0.5, 0.5], ["Al", "2g", 0, 0, 0.216], ["Al", "2h", 0.5, 0.5, 0.196], ["Al", "4j", 0.2772, 0.2772, 0], ["Al", "8r", 0.2544, 0.2544, 0.379]], "relaxed_in": "r²SCAN", "starting_structure": "a calculated one from the Alexandria database"}, "ground_state": {"method": "r²SCAN", "program": "our DFT code", "energy_above_hull_meV_per_atom": 83, "magnetic_order": "none"}, "notes_on_the_results": {"notes": ["By Löwdin's projections, Al2's p orbital along the axis of Vzz holds 0.68 electrons, and the two across it 0.78 each on average; Al3's p orbital along the axis of Vzz holds 0.76 electrons, and the two across it 0.76 each on average; Al4's p orbital along the axis of Vzz holds 0.61 electrons, and the two across it 0.81 each on average. These counts move charge from anions to cations, so they compare only between sites with like neighbours, and to about 0.03 electron. In our tests an imbalance of under 0.2 electron followed the gradient poorly.", "The gradient at Ni1 and Ni2 is less sure than the known error says. In our repeats of gradients over 0.3 × 10²¹ V/m² that passed our other checks, our DFT code's and VASP's sizes differed by over a quarter at 17 of 48 sites of Ni and 12 of 44 of Ir, against 4% of all others.", "At Zr, Ni1 and Ni2, a coarser mesh of k-points may change the gradient by up to a quarter, or by 0.04 × 10²¹ V/m² where it is small.", "Where the asymmetry is near 1, Vzz's sign and axis say little."]}, "run_times": {"this_property": ["Our DFT code, r²SCAN single point with electric field gradients, 2 runs (23 atoms): 15 s (512 k-points) and 18 s (294 k-points) on 16 vCPUs.", "Our DFT code, r²SCAN single point (23 atoms, 294 k-points): 12 s on 16 vCPUs (AMD EPYC).", "Together these used 12 vCPU-minutes."]}}